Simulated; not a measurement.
{"formula": "Cu5Au2Zn4", "space_group": "C2/m", "property": "Mössbauer parameters", "of": {"nucleus": "197Au"}, "method": {"name": "r²SCAN", "program": "dft", "known_error": "Those of linear gold(I) were 11 to 38% too small, and those of square-planar gold(III) up to 1.9 mm/s off, most of all where the measured one is near zero."}, "notes": ["Spin–orbit coupling is left out, which can move the gradients at and beside Au. In our tests it moved some heavy elements' by next to nothing, and Bi's in Bi₂Se₃ by over half.", "Where the asymmetry is near 1, the signs and Vzz's axis say little.", "The line was fitted to shifts from −1.47 to +2.45 mm/s, so one outside that range may be further off."], "structure": {"cell": {"a": 13.775, "b": 3.729, "c": 5.916, "beta": 104.32}, "sites": [["Cu", "2a", 0, 0, 0], ["Cu", "4i", 0.2702, 0, 0.3523], ["Cu", "4i", 0.3594, 0, 0.8292], ["Au", "4i", 0.0971, 0, 0.4539], ["Zn", "4i", 0.1819, 0, 0.9152], ["Zn", "4i", 0.4571, 0, 0.2584]], "relaxed_in": "r²SCAN", "starting_structure": "a calculated one from the Alexandria database"}, "values": {"sites": {"Au": {"isomer_shift_mm_per_s": null, "quadrupole_splitting_mm_per_s": 0.68, "Vzz_1e21_V_per_m2": 5.74, "asymmetry": 0.88, "Vzz_axis": "along b"}}}, "ground_state": {"method": "r²SCAN", "program": "dft", "energy_above_hull_meV_per_atom": 27, "magnetic_order": "none"}, "notes_on_the_results": {"notes": ["The parameters are for atoms at rest. Velocities are for the γ ray of 77.3 keV. The splitting has the sign of eQVzz, for the ground level's tabulated quadrupole moment Q of +547 mb (Stone, IAEA, INDC(NDS)-0833, 2021).", "At Au the isomer shift comes out as +2.52 mm/s.", "By Löwdin's projections in the DFT code, Au's d orbitals hold 9.76 electrons, and dxy + dx²−y² − (dxz + dyz)/2 − dz² is −0.01, with z along the axis of Vzz. These counts move charge from anions to cations, so they compare only between sites with like neighbours, and to about 0.03 electron. A positive imbalance makes Vzz more positive, but uneven p orbitals, which aren't counted, often outweigh it.", "The isomer shift is against a source in Pt, from the density at the nucleus by a straight line that is fitted to the measured shifts of 12 sites. It misses those by nearly a fifth of their range, so the shift isn't given as a value."]}, "run_times": {"this_property": ["r²SCAN single point with electric field gradients (11 atoms, 1,296 k-points): 42 s on 16 vCPUs (Intel Xeon).", "r²SCAN single point with electric field gradients on a coarser k-mesh as a check (11 atoms, 588 k-points): 41 s on 4 vCPUs (Intel Xeon).", "r²SCAN single point (11 atoms, 588 k-points): 28 s on 16 vCPUs (AMD EPYC).", "Together these used 21 vCPU-minutes."]}}